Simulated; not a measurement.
{"formula": "Ag5InSn", "space_group": "C2/c", "property": "Bader charges", "method": {"name": "r²SCAN, with Bader's analysis of the density", "program": "our DFT code", "known_error": "In our tests on over 100 crystals, our DFT code's and VASP's mean charges of an element differed by 0.01 e in the median, and by about 0.3 e at most, in perchlorates, where our DFT code's match a calculation with all the electrons."}, "notes": ["A Bader charge is not an oxidation state: in a salt it's usually smaller, and in an alloy it also counts how the atoms share the space.", "Our own script averages the atoms' charges, and gives any maximum of the density on a bond between two like atoms of a non-metal or metalloid to those atoms.", "Electrons between the atoms, as in an electride, count as an atom's unless the density has a maximum there.", "The values leave out spin–orbit coupling.", "The remaining notes are on the crystal's structure and ground state.", "r²SCAN puts grey tin, the reference for Sn, about 0.1 eV per atom too far below white tin, the metal (against the real difference in Mehl et al., arXiv:2010.07168). So a metal's formation energy can be about 0.1 eV too high for each Sn atom, as our fit to measured intermetallics also finds, with a wide scatter. That changes its energy above the hull only where elemental Sn is a competing phase."], "structure": {"cell": {"a": 12.359, "b": 8.051, "c": 5.473, "beta": 98.98}, "sites": [["Ag", "4e", 0, 0.609, 0.25], ["Ag", "8f", 0.1027, 0.0607, 0.6552], ["Ag", "8f", 0.1917, 0.4073, 0.5219], ["In", "4e", 0, 0.2556, 0.25], ["Sn", "4c", 0.25, 0.25, 0]], "relaxed_in": "r²SCAN", "starting_structure": "a calculated one from the Alexandria database"}, "values": {"mean_charges_e": {"Ag": -0.12, "In": 0.4, "Sn": 0.21}, "mean_basin_volumes_Å3": {"Ag": 18.6, "In": 19.3, "Sn": 22.2}}, "ground_state": {"method": "r²SCAN", "program": "our DFT code", "energy_above_hull_meV_per_atom": 42, "magnetic_order": "none"}, "run_times": {"this_property": ["Our DFT code, r²SCAN single point with Bader charges (14 atoms, 324 k-points): 61 s on 16 vCPUs (Intel Xeon)."]}}